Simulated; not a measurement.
{"material": "amorphous Si₂₅Te₄₀Se₃₅", "nominal_atomic_percent": {"Se": 35.0, "Si": 25.0, "Te": 40.0}, "how_its_cells_were_made": "A learned potential (a NEP) cooled 6 melts of about 100 atoms (starting temperature 1200 K) at 0.7 K/ps, under 0.3 GPa, and another, PET-MAD, annealed them. VASP, in r²SCAN+rVV10 without spin, then relaxed each glass's atoms and volume at 0 K. The melts were cooled under a load, which was chosen to bring six trial glasses near their measured densities. So fast a quench leaves more disorder than a real glass has, and the composition may really crystallise or unmix.", "cell": "Number 2 of 6. One cell's values scatter about the glass's.", "atoms_in_the_cell": {"Se": 35, "Si": 25, "Te": 40}, "structure": {"method": "A learned potential's quench, last relaxed in r²SCAN+rVV10 by our DFT code.", "cubic_cell_side_angstrom": 14.977, "positions_angstrom": {"Se": [[4.18, 13.12, 7.11], [10.79, 1.66, 8.93], [8.61, 4.86, 9.08], [2.85, 3.09, 1.79], [1.68, 0.12, 9.42], [12.29, 13.79, 7.03], [1.99, 1.42, 13.83], [0.84, 14.37, 5.82], [2.95, 12.27, 3.77], [3.39, 5.15, 13.88], [14.11, 2.08, 7.97], [8.59, 2.01, 2.8], [0.88, 14.91, 2.19], [11.83, 11.3, 0.98], [6.36, 7.87, 9.14], [5.38, 4.53, 10.73], [6.64, 8.54, 4.62], [9.49, 13.87, 0.91], [9.73, 7.97, 7.85], [4.1, 10.46, 13.37], [13.31, 14.31, 10.53], [11.98, 7.45, 10.83], [3.21, 7.28, 10.98], [10.82, 11.02, 9.72], [4.56, 14.74, 1.22], [13.31, 2.47, 12.37], [12.48, 10.7, 12.72], [11.82, 5.35, 13.83], [10.63, 14.03, 12.3], [11.52, 2.32, 5.25], [7.02, 14.94, 13.36], [12.09, 5.11, 7.63], [14.94, 4.51, 0.09], [3.55, 10.54, 9.86], [11.63, 1.95, 0.57]], "Si": [[3.25, 11.83, 11.73], [12.03, 2.84, 7.42], [3.31, 5.07, 11.58], [10.62, 11.75, 11.91], [3.35, 10.85, 0.51], [12.4, 9.63, 10.68], [13.82, 4.57, 13.06], [12.68, 0.4, 8.62], [4.25, 12.53, 1.9], [11.46, 3.09, 13.57], [9.51, 1.19, 0.87], [9.9, 5.72, 7.41], [2.0, 3.56, 14.69], [11.91, 11.98, 3.19], [6.4, 9.44, 2.52], [8.08, 1.85, 14.09], [8.84, 13.59, 13.69], [11.21, 0.05, 5.42], [5.46, 6.84, 10.96], [0.32, 13.32, 9.94], [2.56, 0.94, 1.03], [4.86, 12.29, 9.16], [2.23, 14.43, 4.01], [8.47, 7.14, 9.6], [2.54, 14.7, 7.36]], "Te": [[8.43, 11.2, 13.07], [4.26, 0.97, 4.4], [4.79, 13.74, 11.17], [7.73, 1.88, 6.27], [12.33, 14.45, 3.22], [10.22, 8.47, 3.67], [14.12, 6.55, 3.84], [2.63, 5.09, 4.76], [8.93, 5.2, 5.14], [14.35, 7.64, 6.43], [8.24, 14.03, 9.55], [8.41, 8.28, 1.41], [9.27, 7.58, 11.95], [3.41, 2.01, 6.82], [14.96, 8.76, 14.89], [1.49, 3.69, 10.63], [2.88, 6.57, 7.04], [2.63, 9.07, 5.9], [8.75, 14.42, 5.29], [6.41, 4.97, 6.42], [13.96, 10.92, 4.26], [5.18, 10.1, 5.99], [4.11, 8.73, 1.7], [0.86, 12.41, 12.23], [11.57, 5.7, 3.37], [12.54, 8.87, 1.4], [8.31, 4.31, 1.64], [5.28, 4.93, 3.88], [6.57, 7.62, 13.03], [12.33, 9.5, 5.96], [0.85, 11.19, 0.83], [0.15, 11.68, 8.05], [7.22, 11.67, 8.51], [6.56, 0.97, 8.63], [9.84, 11.32, 4.43], [9.41, 2.76, 12.19], [14.65, 5.81, 11.02], [14.7, 9.43, 9.56], [6.36, 3.48, 14.89], [6.67, 11.94, 2.28]]}}, "density": {"method": "The volume that VASP's r²SCAN+rVV10 gave after the learned potential's quench.", "known_error": "It was about 4% under the measured density in 32 chalcogenide glasses and films.", "g_per_cm3": 4.24}, "thermal_conductivity": {"method": "Calculated by the harmonic theory of Allen and Feldman, in r²SCAN+rVV10 without spin, by our plane-wave PAW DFT code. That relaxed the cell's atoms again at its volume, to 0.003 eV/Å, and found its force constants by perturbation theory, at 300 eV and Γ. They were interpolated to 4×4×4 wavevectors. The long-ranged forces of the Born charges are left out in this cell, where the filled and empty levels at that k-point, which may be a defect's, lie within 0.5 eV, and the levels there are smeared by 0.05 eV. A mode's diffusivity sums its couplings to the others by the heat flux, and we gave that sum's delta function a Gaussian's standard deviation of 0.38 meV, which is four spacings of the lower half of the modes. The modes have Bose–Einstein statistics, and the structure is frozen at every temperature. Anharmonicity, the long free paths of sound waves, any electrons' heat and a film's interfaces are left out.", "known_error": "It usually reads low, and it failed its check on changes. For about 35 chalcogenide glasses and films at room temperature, it gave a median of about 0.75 of the measured value, and 0.6 to 1.15 for eight in ten. Most bulk selenides read about 0.7, as did Ge₂Sb₂Te₅, the best-measured film, while one laboratory's films and two Te-rich glasses mostly read high. It followed the changes among bulk Ge–Ga–Se glasses, but among like tellurides it did worse than assuming none. Other temperatures are unchecked, and many such glasses soften or crystallise below 600 K.", "cautions": ["Some of these results are doubtful; see the notes after them."], "at_300_k_w_per_m_k": 0.117, "along_x_y_and_z_at_300_k_w_per_m_k": [0.139, 0.104, 0.109], "by_temperature_w_per_m_k": {"100 K": 0.106, "150 K": 0.111, "200 K": 0.114, "250 K": 0.116, "300 K": 0.117, "400 K": 0.119, "500 K": 0.119, "600 K": 0.12}, "notes_on_the_results": {"cautions": ["In this cell, some interpolated modes away from Γ are imaginary, and are left out."]}}, "run_times": ["r²SCAN+rVV10 relaxation, perturbation theory and Allen–Feldman sums in our DFT code (100 atoms): 991 s on 16 vCPUs (AMD EPYC)."]}